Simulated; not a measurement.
{"formula": "Y2(CN2)3", "space_group": "C2/m", "property": "point defect", "of": {"defect": "La on Y's site"}, "method": {"name": "HSE06 supercell at one k-point, with the atoms held where r²SCAN left them after a search in PBEsol, and corrected for its size", "program": "VASP 6.6.1, with our DFT code for the band gap and the permittivities, and pydefect 0.10.1 for the correction", "known_error": "This sort of defect wasn't checked systematically, but donors' levels deeper than 0.1 eV were 0.3 eV from measured ones on average, and anion vacancies' 0.5 eV."}, "notes": ["Charges from +2 to −2 were calculated, in a supercell of 66 atoms whose images lie 10.1 Å apart. There, at one mean-value k-point, away from Γ, VASP relaxed twelve defect structures with PBEsol, and then, with r²SCAN, the best at each charge that the defect held. A relaxation stops, often at its first step in the second functional, once it is predicted to gain under 4 meV more in the first or 8 meV in the second, and that gain is counted. One that runs out of steps may have up to 50 meV left. The size correction (after Kumagai and Oba) uses a static permittivity of 7.9 to 15.9 by axis.", "An electron that might trap itself beside it wasn't sought.", "The remaining notes are on the crystal's structure and ground state.", "The gap in r²SCAN is typically 20 to 30% too narrow, by our tests."], "caution": "Some of these results are doubtful; see the notes after them.", "structure": {"cell": {"a": 14.299, "b": 3.779, "c": 5.22, "beta": 95.95}, "sites": [["Y", "4i", 0.1342, 0, 0.5704], ["C", "2a", 0, 0, 0], ["C", "4i", 0.3284, 0, 0.9057], ["N", "4i", 0.0118, 0, 0.2354], ["N", "4i", 0.31, 0, 0.6682], ["N", "4i", 0.3434, 0, 0.1377]], "relaxed_in": "r²SCAN", "starting_structure": "a calculated one from the Materials Cloud three-dimensional crystals database, as copied in the data set Massive Atomic Diversity"}, "values": {"stable_charges": null, "transition_levels": null}, "ground_state": {"method": "r²SCAN", "program": "our DFT code", "energy_above_hull_meV_per_atom": 0, "magnetic_order": "none"}, "notes_on_the_results": {"notes": ["VASP then ran HSE06 on two of the defect's structures and on the perfect cell, with the atoms held. Those are the states that were stable in r²SCAN or might become so, and the hybrid hasn't tested any other charge. The valence-band top is the perfect cell's highest level, moved by r²SCAN's step from its k-point to the true top, and the gap of 3.6 eV is HSE06's by our DFT code.", "Its levels in HSE06 aren't settled, since the study in r²SCAN, with self-interaction taken out, traps a hole on it, and the hybrid binds it less than that study does, and by under 0.6 eV if at all, on a structure from that study.", "Counting from the valence-band top, the study from r²SCAN's energies, in the same gap, has (+1/0) at 0.37 eV. That study's energy at a charge of +1 isn't plain r²SCAN's, whose self-interaction tends to spread a carrier. The trapped hole's energy is taken from its orbital, as calculated in the same structure without that carrier. Not all of that study's levels are settled.", "These further numbers aren't settled. A state at a charge of +1 isn't counted, since some of the charge is in a band. If it is counted, then by HSE06's own states, at +1 and 0, (+1/0) lies 0.06 eV above the valence-band top. The energy of so spread a hole depends on the cell. At its one k-point, the perfect crystal's highest filled level lies 0.10 eV below the valence-band top, and the hole gains up to 0.16 eV by exchange with itself."]}, "run_times": {"this_property": ["Our DFT code, r²SCAN single point (11 atoms, 72 k-points): 6 s on 4 vCPUs (Intel Xeon).", "Our DFT code, HSE06 single point with band energies (11 atoms, 72 k-points, bands at 3 k-points): 37 s on 16 vCPUs (AMD EPYC).", "Our DFT code, r²SCAN single point with band energies (11 atoms, 162 k-points, bands at 4 k-points): 8 s on 4 vCPUs (AMD EPYC).", "Our DFT code, r²SCAN DFPT Γ-point phonons, permittivity and Born charges with their ground state (11 atoms, 135 k-points, further k-points of its own for the field's response): 19 s on 16 vCPUs (AMD EPYC).", "pydefect, finite-size charge corrections, 16 runs: 2 to 3 s each on 4 vCPUs, summing to 37 s.", "Its runs, timed or not, include those on the perfect crystal, and the semilocal search for the defect's structures."]}}